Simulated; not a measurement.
{"defect": "a vacancy of O", "passivant": "NH", "place": "5.0 Å into the amorphous SiO₂ from interface 1, the Si face, (0001), of 4H-SiC under SiO₂", "stack": "SiO₂ on the polar faces of 4H-SiC", "series": ["the passivants of one O vacancy (at O221, a vacancy of O) in a stack of SiO₂ on the polar faces of 4H-SiC, by the passivant", "NH at the O vacancy of amorphous SiO₂ in a stack of SiO₂ on the polar faces of 4H-SiC, by its depth at interface 1, the Si face, (0001), of 4H-SiC under SiO₂"], "model": "The clean cell has 282 atoms and is 11.1 × 11.1 Å in the plane. It repeats 15 Å of 4H-SiC and 11 Å of amorphous SiO₂, with no vacuum. In the plane the 4H-SiC has r²SCAN's lattice constant (a = 3.078 Å). The film is one small, fully bonded network of about 2.2 g/cm³, which stands in for the glass. Interface 1 has 11 Si–O bonds to the film, with one C adatom on three Si. Interface 2 has eight C–Si and three C–O bonds to the film. The cell is one of 48 networks that were annealed by switching bonds under a model of springs, with eight H atoms on chosen sorts of site. The learned potential PET-MAD relaxed the lowest, and r²SCAN chose among eight for a low energy, a clean gap, a small field in the channel and a usual density. The cell was aged until 47 anneals and pushes with PET-MAD proposed nothing that r²SCAN put 0.01 eV lower. r²SCAN then relaxed its atoms and its period. A real interface has many local structures, and this is only one.", "method": "Plane-wave PAW DFT in our DFT code, with waves that fade out about a cutoff of 510 eV and end at 561, the one k-point (¼, ¼, ¼) and 0.01 eV of Gaussian smearing. The meta-GGA r²SCAN and the screened hybrid HSE06 each relaxed all the atoms, at a fixed lattice. The learned potential PET-MAD, which knows no charge, relaxed 48 starts of the bare defect and 84 with the passivant, and proposed their forms. Rough neutral single points, and then the relaxed states' orbitals, suggested which charges could be stable with the Fermi level between about -1.6 and 4.7 eV on HSE06's scale below. No charge past ±4 was tried, nor past ±2 in a cell that differs from the clean one only by an O atom or an added H. r²SCAN relaxed the likeliest forms, and any that were built by rule, with the charge +2, +1 or 0 when bare and +4, +3, +2, +1 or 0 with the passivant. In each charge that the bare defect or the passivated one held, it also relaxed any new form among the lowest two that another learned potential found from those forms and 32 or more distortions. For the bare and the passivated defect that search had two rounds, whose starts and forms are counted together, repeats included. The second had more and other distortions, and handed up to twice as many forms to r²SCAN. HSE06 relaxed the lowest of them, and further starts. Each charge's lowest state was then solved again with a free spin and a search for lower electronic states. A charge counts only if it stays at the defect, and its periodic images are removed by this study's own solution of Komsa and Pasquarello's model for layered dielectrics. The single points are only of the charges that HSE06 holds. So small a cell can't show a shallow level. A layer's band edges are calculated apart, in the same functional on a k-mesh, and lined up by the potential at its inner atoms. They are the bulk material's, and lack a thin layer's confinement, though a monolayer's are those of the lone sheet. A crystal's have r²SCAN's shift from spin–orbit coupling, which nothing else has, and a glass's lie in the tails of its bands. No energy has vibrations or temperature.", "known_errors": "Against 10 measured activation energies of H₂'s reaction with dangling bonds and of the H's loss, with zero-point terms, HSE06 was 0.35 eV off on average (16% of their size). That missed our marks, but beat predicting no change between like cases. The others' mean misses were: HISS 0.36 eV (17%), r²SCAN 0.39 eV (18%). At the Si and Ge of a channel, its barriers counted from H₂ in the gas were on average 0.33 eV too low (21%), and its energies to free an H atom 0.48 eV too high (18%). Some of the measured barriers count from H₂ dissolved in the oxide, which could move that first error by 0.1 eV (6%) either way. Those are all in Si, SiGe, SiC or SiO₂, and no other material's, passivant's or step's energy was checked. r²SCAN's anharmonic X–H stretches were on average 2.6% from 12 measured ones, some of them on free surfaces. That failed our check, as it did no better between like cases than predicting no change. Against 10 measured levels of dangling bonds at Si and SiC under SiO₂, HSE06 was 0.58 eV off on average (28% of the gap). That failed our check, as it did no better between like cases than predicting no change. On Si its +1/0 levels were on average 0.31 eV too low (28%), and its 0/−1 levels 0.13 eV too high (12%). On SiC those of a C adatom over a second-layer C, which may not be the measured centre, were 2.01 eV too high (62%). On the hollow site, which was tried afterwards, its +1/0 level was 0.43 eV too low (13%), and its 0/−1 level 0.92 eV too high (28%). Against 46 measured levels of main-group defects in bulk crystals, placed in the middle of such stacks' channels, HSE06 gave a value for 43, and was 0.13 eV off on average (7% of the gap). That missed our marks, but beat predicting no change between like cases. Against 24 measured levels of transition metals placed likewise, HSE06 was 0.18 eV off on average (13% of the gap). That passed our check. Against 9 measured levels in insulators, which are less surely assigned, HSE06 gave a value for 7, and was 0.54 eV off on average (8% of the insulator's calculated gap), mostly too low. That missed our marks, but beat predicting no change between like cases. Against 36 measured valence offsets at insulators, HSE06 was 0.73 eV off on average (36% of their size), mostly too low. That missed our marks, but beat predicting no change between like cases. HSE06's isotropic hyperfine couplings were a median of 22% from 9 measured ones. That missed our marks, but beat predicting no change between like cases. This stack's HSE06 barrier for holes from 4H-SiC into amorphous SiO₂, at its (0001) face, is 0.64 eV (23%) under the median of 4 laboratories' measurements, which span 1.1 eV. This stack's HSE06 barrier for electrons from the valence edge of 4H-SiC into amorphous SiO₂, at its (0001) face, is 0.72 eV (12%) under one laboratory's measurement. A 4×4 k-mesh moved r²SCAN's formation energies of seven defects by up to 0.03 eV (about 1%) in a stack on Si that is 12 Å wide, and a Si vacancy's by 0.18 eV (about 5%) in one of 11 Å. The search for forms had one round unless the method says two, and it can miss a lower one, above all in a glass. After one round, a harder search put some charge over 0.1 eV lower in r²SCAN in 18 of 70 random defects, by 0.55 eV on average (19% of those formation energies) and up to 1.3. After two, a third round did so in 8 of 50 others, by 0.47 eV on average (23% of those formation energies) and up to 1.0. A state with fewer than two unpaired electrons had our DFT code's light search for lower electronic states, and its standard one lowered none of 180 such states. In 139 defects, VASP's r²SCAN levels on the same structures differed by 0.02 eV on average (0.8% of the first layer's HSE06 gap). In 73 cases drawn at random, a wider search from another seed found a passivated form over 0.1 eV lower in r²SCAN for 21, by up to 3.44 eV (74% of its binding energy). In 69 cases, VASP's r²SCAN binding energy on the same structures differed by 0.03 eV on average (0.5%).", "notes": ["Bare: The defect may have further levels in its own layer's wider gap, since a charge whose orbital lies in the bands of 4H-SiC can't be kept on it here.", "Bare: At a level outside the gap of 4H-SiC, one of the two charges would in time give its carrier to those bands. It stays at the defect here, since this thin cell's gap is wider or its own atoms hold it.", "With the passivant: None of the other charges that were tried gave HSE06 a deep level in that range. This cell can't show a shallow level.", "With the passivant: The defect may have further levels in its own layer's wider gap, since a charge whose orbital lies in the bands of 4H-SiC can't be kept on it here."], "conventions": "Edges, levels and orbitals count from each functional's own valence edge of 4H-SiC, where that layer comes nearest to the bare defect. A built-in field makes that edge vary with depth, which moves any energy that changes the charge. A binding energy is what it takes to remove the passivant, and a reaction energy is negative where passivation gives energy off. An energy at an edge or at mid-gap has the Fermi level there in 4H-SiC, and each defect in its lowest held charge. Atoms keep their numbers in the clean stack, added ones follow those, and z runs across the layers. Each near atom is at its periodic image nearest the defect, so a bond may cross the cell's edge. An IAO charge is an atom's charge in our DFT code's intrinsic atomic orbitals.", "band_edges_eV": {"HSE06": {"4H-SiC": {"valence": 0.0, "conduction": 3.13}, "amorphous SiO₂": {"valence": -2.37, "conduction": 5.11}}, "HISS": {"4H-SiC": {"valence": 0.0, "conduction": 3.67}, "amorphous SiO₂": {"valence": -2.71, "conduction": 5.83}}, "TASK": {"4H-SiC": {"valence": 0.0, "conduction": 2.96}, "amorphous SiO₂": {"valence": -2.18, "conduction": 6.31}}, "r²SCAN": {"4H-SiC": {"valence": 0.0, "conduction": 2.6}, "amorphous SiO₂": {"valence": -1.93, "conduction": 4.43}}, "G₀W₀ from HSE06, in the bulk crystal, on HSE06's scale, with no like correction to the defect's levels": {"known_error": "G₀W₀'s edges aren't shown to be better than the hybrids'. It has no vertex terms or vibrations, its gap of Si is 1.41 eV, or 26% over the 1.12 measured at room temperature, and a start from r²SCAN made seven crystals' gaps 6 to 15% narrower.", "4H-SiC": {"valence": -0.68, "conduction": 3.01}}}, "binding_energy_eV": {"against a free NH radical": {"with both in charge 0": {"HSE06": 6.99, "HISS": 7.26, "r²SCAN": 7.08}, "at the valence edge": {"HSE06": 6.99, "HISS": 6.48, "r²SCAN": 7.08}, "at mid-gap": {"HSE06": 6.99, "HISS": 7.26, "r²SCAN": 7.08}, "at the conduction edge": {"HSE06": 6.99, "HISS": 7.26, "r²SCAN": 7.08}}}, "reaction_energy_at_mid-gap_eV": {"exchanging atoms with N₂ molecules and H₂ molecules": {"HSE06": -3.52, "HISS": -3.96, "r²SCAN": -3.63}, "from NH₃, giving off H₂": {"HSE06": -2.41, "HISS": -2.73, "r²SCAN": -2.64}}, "effect on the gap of 4H-SiC": {"bare, it is neutral across the gap; with the passivant, it is neutral across the gap": ["HSE06", "r²SCAN"], "bare, it has a deep level in the gap; with the passivant, it is neutral across the gap": ["HISS"]}, "lowest_held_charges_as_the_Fermi_level_rises_through_that_gap": {"bare": {"HSE06": ["0"], "HISS": ["+2", "0"], "TASK": ["0"], "r²SCAN": ["0"]}, "passivated": {"HSE06": ["0"], "HISS": ["0"], "r²SCAN": ["0"]}}, "charge_transition_levels_eV": {"bare": {"+2/+1, which are never the lowest together in HSE06": {"HSE06": 0.58, "HISS": 1.04, "TASK": -0.63, "r²SCAN": 0.03}, "+2/0": {"HSE06": -0.02, "HISS": 0.39, "TASK": -0.85, "r²SCAN": -0.46}, "+1/0, which are never the lowest together in HSE06": {"HSE06": -0.62, "HISS": -0.25, "TASK": -1.08, "r²SCAN": -0.94}}, "passivated": "No deep level was found."}, "agreement_of_the_functionals": {"spread_of_the_binding_energy_at_mid-gap": "0.27 eV, or 4% of HSE06's binding energy", "all_give_the_reaction_with_the_elements_one_sign": true, "all_give_one_effect_on_the_gap": false}, "bare_at_mid-gap_in_HSE06": [{"charge": "0", "net_spin_moment_mu_B": 0, "atoms": [{"atom": "Si217", "bonds_angstrom": {"O236": 1.648, "O239": 1.658, "O267": 1.668, "Si202": 2.594}, "bond_angles_degrees": [97.0, 99.4, 106.0, 115.8, 116.6, 122.7], "iao_charge": 1.39, "iao_charge_in_the_clean_stack": 1.85}, {"atom": "Si202", "bonds_angstrom": {"O268": 1.623, "O243": 1.641, "O265": 1.645, "Si217": 2.594}, "bond_angles_degrees": [102.7, 104.2, 104.4, 108.3, 116.6, 119.3], "iao_charge": 1.43, "iao_charge_in_the_clean_stack": 1.87}], "distances_across_the_defect_angstrom": {"Si217–Si202": 2.59}, "new_bonds_angstrom": {"Si202–Si217": 2.59}, "largest_move_of_a_host_atom_angstrom": {"within 5 Å": 0.36, "beyond": 0.17}, "localised_orbitals": [{"eV": -1.72, "spin": "both", "filling": 1.0, "share_on_the_near_atoms": 0.61, "largest_shares": {"Si217": 0.17, "Si202": 0.16, "O268": 0.05, "O239": 0.05}}], "included_correction_for_periodic_images_eV": 0.0}], "passivated_in_HSE06": [{"charge": "0", "net_spin_moment_mu_B": 0, "atoms": [{"atom": "N283", "bonds_angstrom": {"H284": 1.022, "Si217": 1.695, "Si202": 1.699}, "bond_angles_degrees": [105.7, 108.3, 145.8], "iao_charge": -1.09}, {"atom": "H284", "bonds_angstrom": {"N283": 1.022}, "iao_charge": 0.34}], "new_bonds_angstrom": {"Si202–N283": 1.7, "Si217–N283": 1.7, "N283–H284": 1.02}, "largest_move_of_a_host_atom_angstrom": {"within 5 Å": 0.19, "beyond": 0.06}, "localised_orbitals": [{"eV": -1.44, "spin": "both", "filling": 1.0, "share_on_the_near_atoms": 0.63, "largest_shares": {"N283": 0.41}}], "included_correction_for_periodic_images_eV": 0.0, "near_atoms_angstrom": {"N283": [0.29, -0.29, 0.3], "H284": [-0.29, 0.29, -0.3], "Si217": [1.86, -0.21, -0.33], "Si202": [-0.69, -0.85, 1.58], "O267": [1.7, 0.98, -1.47], "O190": [-1.13, 2.01, -1.29], "O265": [-1.6, 0.36, 2.16], "O268": [-1.72, -1.99, 1.04], "O229": [-1.96, -1.62, -1.55], "O239": [2.89, 0.04, 0.92], "O236": [2.45, -1.45, -1.2], "O243": [0.18, -1.55, 2.76], "H191": [-0.73, 2.25, -2.13], "Si207": [-2.33, -2.59, -0.31], "Si219": [1.53, 1.1, -3.06], "O227": [-2.96, 1.97, 0.54], "Si192": [-2.51, 1.69, 2.06], "O269": [0.49, 3.54, 0.92], "Si200": [-2.53, 2.67, -0.85]}}], "hydrogen's_vibrations_in_r²SCAN": {"charge": "0", "stretches_with_only_that_bond's_atoms_moving_per_cm": [{"bond": "N283–H284", "length_angstrom": 1.023, "with_H": {"harmonic": 3387, "anharmonic_fundamental": 3223}, "with_D": {"harmonic": 2475, "anharmonic_fundamental": 2387}}]}, "higher_forms_with_the_passivant": {"charge 0": {"r²SCAN": [{"eV_higher": 0.08, "net_spin_moment_mu_B": 0, "new_bonds_angstrom": {"Si202–N283": 1.7, "Si217–N283": 1.7, "N283–H284": 1.02}}]}}, "charges_tried_and_not_held_with_the_passivant": {"HSE06": {"+1": "a hole lay in the stack's own filled states, wholly or in part"}, "r²SCAN": {"+4": "a hole lay in the stack's own filled states, wholly or in part", "+3": "a hole lay in the stack's own filled states, wholly or in part", "+2": "a hole lay in the stack's own filled states, wholly or in part"}}, "run_times": ["r²SCAN relaxation in our DFT code, 16 runs (281 to 282 atoms): 48 to 334 s each on 16 vCPUs (AMD EPYC, Intel Xeon).", "search of the defect's forms with the learned potential PET-MAD, 4 runs (281 to 283 atoms): 302 to 1,004 s each on 16 vCPUs (AMD EPYC, Intel Xeon).", "r²SCAN single point with a search for lower states in our DFT code, 4 runs (281 to 282 atoms): 94 to 385 s each on 16 vCPUs (AMD EPYC, Intel Xeon).", "r²SCAN rough single points on the proposed forms in our DFT code, 8 runs (281 to 283 atoms): 50 to 139 s each on 16 vCPUs (AMD EPYC 9755, Intel Xeon, Intel Xeon 6975P-C).", "relaxations with a learned potential, and not DFT, 8 runs (281 to 283 atoms): 5 to 16 s each on one shared H100.", "HSE06 relaxation in our DFT code (282 atoms): 221 s on 16 vCPUs (AMD EPYC).", "HSE06 single point with a search for lower states in our DFT code, 4 runs (281 to 282 atoms): 29 to 32 s each on one H200.", "HSE06 relaxation in our DFT code, 3 runs (281 atoms): 18 to 24 s each on one H200.", "HISS single point with a search for lower states in our DFT code, 4 runs (281 to 282 atoms): 47 to 69 s each on one H200.", "TASK single point with a search for lower states in our DFT code, 4 runs (281 to 282 atoms): 84 to 153 s each on 16 vCPUs (AMD EPYC).", "r²SCAN relaxation in our DFT code, 15 runs (283 atoms): 10 to 38 s each on one H100.", "r²SCAN single point with a search for lower states in our DFT code (283 atoms): 13 s on one H100.", "HSE06 relaxation in our DFT code, 2 runs (283 atoms): 16 to 47 s each on one H100.", "HSE06 single point with a search for lower states in our DFT code (283 atoms): 34 s on one H100.", "HISS single point with a search for lower states in our DFT code (283 atoms): 57 s on one H100.", "r²SCAN displacements of hydrogen in our DFT code (283 atoms): 383 s on 16 vCPUs (AMD EPYC 9755)."]}